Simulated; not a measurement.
{"formula": "LaYBi", "space_group": "I4/mmm", "property": "optical response and colour of a metal", "method": {"name": "r²SCAN+rVV10", "program": "dft", "known_error": "In our tests on 21 metals, its reflectance near 633 nm missed the measured one by 4 percentage points in the median, but by 19 to 28 in copper, TiN and AuAl₂, and in an earlier test by 38 in VN."}, "notes": ["The spectrum is that of independent particles, without local fields or spin–orbit coupling. The free electrons' damping isn't calculated, but taken as 0.1 eV. The transitions between bands are smeared by 0.1 eV, and their lifetimes, which would smooth peaks and dips, are left out.", "A reflectance is a flat surface's at normal incidence, and the colour is that of its mirror reflection in daylight. They and ε are means over polarisations. The film is free-standing and has that mean ε, and the sunlight is AM1.5G. The sphere is far smaller than the wavelength, and a value for a range is a mean over photon energy.", "These are the figures of the magnetic order that is given, and can change much with that order. The plasma energy and colour can be far off if the moments are false. r²SCAN+rVV10 misplaces the f levels of La, so the transitions from or to them are unreliable.", "The lowest plasmon is taken as the first energy at which ε₁ rises through zero with an ε₂ under 2, or under 5 if that zero is sharp. The strongest peak of energy loss can lie far higher. Over 8 eV ε₁ often grazes zero, so the plasmon can be many eV wide, and another zero could have counted. Its energy hasn't been tested against measurement."], "caution": "The crystal's structure or ground state is in some doubt; see the notes after the results.", "values": {"unscreened_plasma_energy_of_free_electrons_eV": 3.3, "least_unscreened_plasma_energy_over_polarisations_eV": 1.87, "polarisation_of_plasmon_and_onset": "across c", "lowest_plasmon_eV": 12.3, "interband_onset_eV": null, "reflectance_percent": {"450 nm": 40, "550 nm": 43, "633 nm": 47, "650 nm": 48}, "permittivity_at_633_nm": {"ε1": 3.2, "ε2": 13}, "interband_ε2": {"0.5 eV": 52, "0.75 eV": 26, "1 eV": 24, "1.25 eV": 16, "1.5 eV": 12, "2 eV": 13, "3 eV": 11, "5 eV": 9.8}, "colour_CIELAB": {"L*": 72, "a*": 2, "b*": 4, "C*": 4}, "sunlight_absorbed_by_an_opaque_piece_percent": 50, "daylight_through_a_10_nm_film_percent": 34, "width_of_hyperbolic_range_eV": 0.0, "absorption_of_a_small_sphere_in_water_um2_per_um3": {"400 to 700 nm": 17, "700 to 1350 nm": 6.9}, "mean_interband_ε2_from_800_to_2500_nm": 24}, "structure": {"cell": {"a": 4.51, "c": 17.997}, "sites": [["La", "4c", 0, 0.5, 0], ["Y", "4e", 0, 0, 0.1796], ["Bi", "4e", 0, 0, 0.3544]], "relaxed_in": "r²SCAN+rVV10", "starting_structure": "a calculated one from the Alexandria database"}, "ground_state": {"method": "r²SCAN+rVV10", "program": "dft", "energy_above_hull_meV_per_atom": 34, "magnetic_order": "ferromagnetic"}, "notes_on_the_results": {"notes": ["The free electrons' plasma energy is 3.30 eV (3.8 across c and 1.9 along c). The plasmon is given for light polarised across c, where the crystal conducts best. That polarisation's ε₁ first rises through zero at 2.16 eV, but with an ε₂ of 10 that is too damped to count as a plasmon. The lowest zero that is sharp, or has little loss, is the plasmon at 12.30 eV.", "Up to 8 eV, the mean ε₂ of the transitions between bands has a local peak of 13 at 4.4 eV. For light polarised across c, the ε₂ of the transitions between bands is already over 1 at 0.3 eV, the lowest energy that is looked at, so no onset is given. A clear window, in which it stays under 1 just above the plasmon, is looked for only where the plasmon lies under 5 eV.", "At 633 nm, by axis, ε is −1.7 + 12i across c and 13 + 16i along c. Depending on the polarisation, it reflects 48% across c and 45% along c, a contrast of 3 points.", "The absorption of a small sphere of it in water has no strong, clear peak between 0.5 and 5 eV, but rises to 54 μm² per μm³ by 5 eV. The sphere's plasmon needs ε₁ near −3.5 and a small ε₂.", "From 0.55 eV to 2.16 eV, ε₁ is negative for one polarisation and positive for another, and that is the widest of several such stretches. But to count as hyperbolic it has to be larger in size than ε₂ in both, and no such range is 0.05 eV wide. Within that stretch it comes nearest at 0.77 eV, where ε is −23 + 34i across c and 9.9 + 15i along c.", "The remaining notes are on the crystal's structure and ground state.", "Another structure of this formula, one from Alexandria in space group P4/nmm, lies 31 meV per atom below the crystal.", "DFT often gives a metal weak moments that the real one lacks, so this one's may not be real."]}, "run_times": {"this_property": ["r²SCAN+rVV10 single point with independent-particle optics (6 atoms, 512 k-points, 123 bands, k·p interpolation between the k-points, spin-polarised): 2.5 min on 4 vCPUs (AMD EPYC)."]}}